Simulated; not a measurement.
{"formula": "CuTe2", "space_group": "Pa-3", "property": "relaxed structure and formation energy", "method": {"name": "r²SCAN", "program": "dft", "known_error": "On compounds other than oxides and halides in our tests, it missed measured formation enthalpies by 0.06 eV per atom and volumes by 1.6% on average. Its competing phases and elements may have used any of our builds. Put on one zero, their energies agreed within 0.13 meV per atom in nine of ten, but about one magnetic run in fifty ended in another state."}, "notes": ["A learned potential took the relaxation's first steps, and DFT finished it. No distortion of lower symmetry was looked for, except any that an order of spins or orbitals brings, so the crystal may be unstable against one.", "The values with spin–orbit coupling rest on a further run, with no atom moved. All the others leave it out.", "The hull is built from a list of measured and predicted phases of these elements, in the same method. Most of those were relaxed by a learned potential and then loosely by DFT, which in a few left the potential's cell as it was.", "In our tests the cohesive energies of 22 transition metals missed by 0.4 eV per atom on average, and a compound carries its elements' errors in proportion.", "The states at the Fermi level are averaged over about 0.1 eV.", "The formation energy is relative to fcc Cu and trigonal Te.", "A real form can lie above another if it is made at high pressure or temperature. DFT can also misrank two forms, as r²SCAN puts rutile above anatase, and hcp Co above bcc."], "structure": {"cell": {"a": 6.638}, "sites": [["Cu", "4a", 0, 0, 0], ["Te", "8c", 0.3792, 0.3792, 0.3792]], "relaxed_in": "r²SCAN", "before_relaxation": {"source": "a calculated one from the Materials Project", "space_group": "Pa-3", "cell": {"a": 6.638}, "sites": [["Cu", "4a", 0, 0, 0], ["Te", "8c", 0.3797, 0.3797, 0.3797]]}}, "values": {"formation_energy_eV_per_atom": -0.005, "energy_above_hull_meV_per_atom": 56, "cohesive_energy_eV_per_atom": 2.82, "band_gap_eV": 0.0, "states_at_fermi_level_per_eV_per_atom": 0.6, "unenhanced_sommerfeld_coefficient_mJ_per_K2_per_mol_of_atoms": 1.42, "density_g_per_cm3": 7.24, "volume_Å3_per_atom": 24.37, "magnetic_order": "none", "formation_energy_with_spin_orbit_eV_per_atom": -0.003, "band_gap_with_spin_orbit_eV": 0.0, "states_at_fermi_level_with_spin_orbit_per_eV_per_atom": 0.6, "dimensions_of_bonding": 3, "is_polar": false, "nearest_neighbours_Å": {"Cu–Te": 2.76}, "neighbours": {"Cu": "6 Te at 2.76 Å [CuTe₆ octahedron, angles 85 to 95°]", "Te": "3 Cu at 2.76 Å and 1 Te at 2.78 Å"}, "lowest_mixture_of_other_formulas": [{"formula": "CuTe", "space_group": "C2/m", "share_of_atoms": 0.667, "formation_energy_eV_per_atom": -0.091, "structure_is_from": "our own calculations"}, {"formula": "Te", "share_of_atoms": 0.333}], "energy_above_that_mixture_meV_per_atom": 56}, "measured": ["The measured superconducting critical temperature is about 1.3 K, by transport and specific heat, on a single crystal (Shi et al., Chinese Journal of High Pressure Physics, 2024)."], "notes_on_the_results": {"notes": ["Through its 6 Te, Cu shares corners with 12 Cu (Cu–Te–Cu 116°).", "Another structure of this formula, one built by analogy with a form of AuTe₂, in space group P2/c, lies 20 meV per atom below the crystal. That structure has a formation energy of −0.025 eV per atom and 25.8 Å³ per atom, and is listed with 12 atoms in its primitive cell. On its own mesh of k-points, that structure's gap is zero in r²SCAN.", "The CuTe in the mixture lies 12 meV per atom below a measured form, which is in space group Pmmn (COD 1526237).", "The relaxed crystal is itself among the listed phases, one from the Materials Project, and the Materials Project or the COD lists a sample in its space group.", "No lower state came from starting with parallel or opposed spins."]}, "run_times": {"relaxation_and_ground_state": ["r²SCAN single point, 7 runs (12 atoms): from 8 s (108 k-points, light settings) to 18 s (432 k-points) on 4 vCPUs (AMD EPYC), summing to 82 s.", "r²SCAN single point, 4 runs (spin-polarised, light settings): from 8 s (12 atoms, 108 k-points) to 30 s (24 atoms, 64 k-points) on 16 vCPUs (AMD EPYC), summing to 78 s.", "r²SCAN relaxation (12 atoms, 128 k-points, 5 steps): 8 s on 16 vCPUs (AMD EPYC).", "r²SCAN single point with band energies (12 atoms, 250 k-points, bands at 58 k-points): 8 s on 16 vCPUs (AMD EPYC).", "r²SCAN single point with density of states (12 atoms, 54 k-points, 432-point k-mesh for the density of states): 12 s on 4 vCPUs (AMD EPYC).", "r²SCAN+SOC single point with density of states (12 atoms, 54 k-points, 432-point k-mesh for the density of states): 18 s on 16 vCPUs (AMD EPYC).", "Together these used 36 vCPU-minutes."]}}